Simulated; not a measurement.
{"formula": "C4H6CdN8S2", "space_group": "P2_1/c", "property": "relaxed structure and formation energy", "method": {"name": "r²SCAN+rVV10", "program": "dft", "known_error": "On molecular and organic crystals with hydrogen in our tests, none with a Hubbard U, it put 14 formation energies 0.1 eV per atom below their measured enthalpies, and made volumes 5% too small, on average. Its competing phases and elements may have used one too. Put on one zero, their energies agreed within 0.13 meV per atom in nine of ten, but about one magnetic run in fifty ended in another state."}, "notes": ["The hull is built from a list of measured and predicted phases of these elements, in the same method. Most of those were relaxed by a learned potential and then loosely by DFT, which in a few left the potential's cell as it was.", "The formation energy leaves out zero-point energy, which matters with so much hydrogen.", "An organic compound can lie far above the hull and still keep, since its bonds change only over high barriers.", "The groups are judged by their atoms' distances, and leave out bonds to metals.", "A label such as C1 counts that element's sites, in the structure's order.", "The formation energy is relative to hcp Cd, graphite, N₂ molecules, H₂ molecules and orthorhombic S₈.", "Our list of phases has no other structure of this formula, so none was compared.", "The gap in r²SCAN+rVV10 is typically 20 to 30% too narrow, by our tests."], "structure": {"cell": {"a": 11.32, "b": 5.297, "c": 7.716, "beta": 92.51}, "sites": [["Cd", "2a", 0, 0, 0], ["C", "4e", 0.1949, -0.0041, 0.6405], ["C", "4e", 0.3936, 0.6979, 0.2219], ["N", "4e", 0.1637, 0.2036, 0.5511], ["N", "4e", 0.2635, 0.1956, 0.9929], ["N", "4e", 0.3136, 0.5231, 0.1333], ["N", "4e", 0.3543, 0.1708, 0.5415], ["H", "4e", 0.354, 0.6152, 0.7188], ["H", "4e", 0.4087, 0.6374, 0.3562], ["H", "4e", 0.4761, 0.6973, 0.1547], ["S", "4e", 0.1106, 0.7227, 0.2434]], "relaxed_in": "r²SCAN+rVV10", "before_relaxation": {"source": "a measured one from the Crystallography Open Database", "space_group": "P2_1/c", "cell": {"a": 11.431, "b": 5.395, "c": 7.771, "beta": 92}, "sites": [["Cd", "2a", 0, 0, 0], ["C", "4e", 0.1914, 0.0047, 0.6363], ["C", "4e", 0.3868, 0.6955, 0.2135], ["N", "4e", 0.1618, 0.2112, 0.552], ["N", "4e", 0.2629, 0.1886, 0.9955], ["N", "4e", 0.3086, 0.5168, 0.1288], ["N", "4e", 0.3518, 0.1754, 0.5416], ["H", "4e", 0.347, 0.649, 0.7246], ["H", "4e", 0.4103, 0.6351, 0.3257], ["H", "4e", 0.4548, 0.7181, 0.1461], ["S", "4e", 0.1051, 0.7102, 0.2369]]}}, "values": {"formation_energy_eV_per_atom": 0.044, "energy_above_hull_meV_per_atom": 290, "cohesive_energy_eV_per_atom": 4.27, "band_gap_eV": 3.48, "gap_is_direct": false, "least_direct_gap_eV": 3.55, "density_g_per_cm3": 2.46, "volume_Å3_per_atom": 11.01, "magnetic_order": "none", "covalent_groups_of_non_metals_per_formula_unit": {"C2H3N4S": 2}, "dimensions_of_bonding": 2, "is_polar": false, "nearest_neighbours_Å": {"C–H": 1.09, "N–N": 1.29, "C–N": 1.34, "C–S": 1.72, "Cd–N": 2.45}, "neighbours": {"Cd": "2 N at 2.45 Å and 4 S (2 at 2.65 and 2 at 2.66 Å) [CdN₂S₄ octahedron, angles 85 to 95°]", "C1": "2 N at 1.34 and 1.35 Å (106° apart) and 1 S at 1.72 Å", "C2": "3 H at 1.09 Å and 1 N at 1.45 Å", "N1": "1 C at 1.34 Å, 1 N at 1.35 Å (C–N–N 107°) and 1 Cd at 2.45 Å", "N2 and N4": "2 N at 1.29 to 1.35 Å (107 to 111° apart)", "N3": "1 N at 1.34 Å and 2 C at 1.35 and 1.45 Å", "H1, H2 and H3": "1 C at 1.09 Å", "S": "1 C at 1.72 Å and 2 Cd at 2.65 and 2.66 Å"}, "lowest_mixture_of_other_formulas": [{"formula": "C3H6N6", "space_group": "P2_1/c", "share_of_atoms": 0.524, "formation_energy_eV_per_atom": -0.23}, {"formula": "N2", "space_group": "P4_2/mnm", "share_of_atoms": 0.152, "formation_energy_eV_per_atom": -0.047, "structure_is_from": "the Materials Project"}, {"formula": "(NH4)2S5", "space_group": "P2_1/c", "share_of_atoms": 0.143, "formation_energy_eV_per_atom": -0.3, "structure_is_from": "the Materials Project"}, {"formula": "CdS", "space_group": "P6_3mc", "share_of_atoms": 0.095, "formation_energy_eV_per_atom": -0.786, "structure_is_from": "the Materials Project"}, {"formula": "C", "share_of_atoms": 0.086}], "energy_above_that_mixture_meV_per_atom": 290}, "measured": ["Measured at 295 K: a = 11.431 Å, b = 5.395 Å, c = 7.771 Å and β = 92.00° (Zhang et al., Acta Crystallographica E, 2006; COD 2211683). The relaxed volume is 3.5% smaller. In the measured cell, the relaxed fractional coordinates put every atom but H within 0.11 Å of its measured place, and every H within 0.28 Å. A measured place of H is often rough, above all where it was found with X-rays, which hardly see H and put it too near the atom that it is bonded to.", "Measured: volume 11.40 Å³/atom (295 K, diffraction)."], "notes_on_the_results": {"notes": ["DFT reaches this structure both by itself and after a learned potential has taken the relaxation's first steps. No distortion of lower symmetry was looked for, except any that an order of spins or orbitals brings, so the crystal may be unstable against one.", "Through its 2 N and 4 S, Cd shares corners with 4 Cd (Cd–S–Cd 123°). That count leaves out C.", "The strongest bonds, judged by their lengths, form layers, and the shortest contact between those is N–H at 2.50 Å. Between atoms other than H it is C–N at 3.39 Å.", "The relaxed crystal is itself among the listed phases, and the Materials Project or the COD lists a sample in its space group.", "No moments survive from a start with parallel spins.", "The band gap is indirect, from a point near k = (0.5, 0.2, 0) to a point near k = (0.5, 0.47, −0.01). The least direct gap lies at a point near k = (0.3, 0.32, 0.04). Here k is in the reciprocal axes of the conventional cell."]}, "run_times": {"relaxation_and_ground_state": ["The learned potential PET-MAD, first guess at the structure, which DFT may not use (42 atoms): 24 s on 4 vCPUs (Intel Xeon).", "r²SCAN+rVV10 single point, 2 runs (42 atoms, 24 k-points, spin-polarised): 10 to 15 s each on 16 vCPUs (AMD EPYC).", "r²SCAN+rVV10 relaxation, 4 runs (42 atoms): from 16 s (18 k-points, 8 steps) to 24 s (24 k-points, 12 steps) on 16 vCPUs (AMD EPYC), summing to 77 s.", "r²SCAN+rVV10 single point with band energies, 4 runs (42 atoms, 24 k-points): from 9 s (bands at 15 k-points) to 17 s (bands at 44 k-points) on 16 vCPUs (AMD EPYC), summing to 58 s.", "Together these used 44 vCPU-minutes."]}}